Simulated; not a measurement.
{"formula": "Ho2Co3Ga9", "space_group": "Cmcm", "property": "electric field gradients and quadrupole couplings", "method": {"name": "r²SCAN", "program": "our DFT code", "known_error": "In our tests on 74 crystals, 83 quadrupole couplings of various elements lay typically 10% from the measured ones, and within 25% four times in five, though small ones can be far off."}, "notes": ["The gradients are for atoms at rest. Vzz is the tensor's principal value of largest size. A coupling is the size of eQVzz/h, for the isotope's tabulated quadrupole moment Q (Stone, IAEA, INDC(NDS)-0833, 2021). A site's number counts its element's sites in the structure's order.", "In our tests on five metals of lanthanides with 4f in the core, each relaxed in both codes, our DFT code's and VASP's gradients at atoms other than the lanthanide and Pt differed by up to a quarter, and small ones and their asymmetries by more.", "Any hyperfine field from the 4f moments of Ho is left out.", "The remaining notes are on the crystal's structure and ground state.", "Ho is calculated as trivalent, with its 4f electrons held in the core, so their moment and levels are left out. Its PAW file is pslibrary's, regenerated with an added f projector that was set by agreement with VASP."], "caution": "Some of these results are doubtful; see the notes after them.", "values": {"sites": {"Ho": {"Vzz_1e21_V_per_m2": null}, "Co1": {"Vzz_1e21_V_per_m2": 2.28, "asymmetry": 0.1, "isotope": "59Co", "quadrupole_coupling_size_MHz": 23.1, "highest_NQR_line_MHz": 4.96}, "Co2": {"Vzz_1e21_V_per_m2": 2.37, "asymmetry": 0.07, "isotope": "59Co", "quadrupole_coupling_size_MHz": 24.0, "highest_NQR_line_MHz": 5.15}, "Ga1": {"Vzz_1e21_V_per_m2": 4.58, "asymmetry": 0.82, "Vzz_axis": "along a", "isotope": "69Ga", "quadrupole_coupling_size_MHz": 19.0, "highest_NQR_line_MHz": 10.5}, "Ga2": {"Vzz_1e21_V_per_m2": 10.1, "asymmetry": 0.02, "Vzz_axis": "at 67° to its shortest bond (to Co)", "isotope": "69Ga", "quadrupole_coupling_size_MHz": 41.8, "highest_NQR_line_MHz": 20.9}, "Ga3": {"Vzz_1e21_V_per_m2": 4.29, "asymmetry": 0.64, "Vzz_axis": "at 89° to its shortest bond (to Co)", "isotope": "69Ga", "quadrupole_coupling_size_MHz": 17.7, "highest_NQR_line_MHz": 9.45}, "Ga4": {"Vzz_1e21_V_per_m2": 6.21, "asymmetry": 0.07, "Vzz_axis": "at 60° to its shortest bond (to Co)", "isotope": "69Ga", "quadrupole_coupling_size_MHz": 25.7, "highest_NQR_line_MHz": 12.9}}}, "structure": {"cell": {"a": 12.568, "b": 7.28, "c": 9.33}, "sites": [["Ho", "8g", 0.1649, 0.1673, 0.25], ["Co", "4a", 0, 0, 0], ["Co", "8e", 0.329, 0, 0], ["Ga", "4c", 0, 0.8781, 0.25], ["Ga", "8f", 0, 0.335, 0.0594], ["Ga", "8g", 0.1065, 0.5582, 0.25], ["Ga", "16h", 0.1663, 0.1676, 0.5706]], "relaxed_in": "r²SCAN", "starting_structure": "a calculated one from the Materials Project"}, "ground_state": {"method": "r²SCAN", "program": "our DFT code", "energy_above_hull_meV_per_atom": 0, "magnetic_order_without_4f_moments": "none"}, "notes_on_the_results": {"notes": ["In 10²¹ V/m², Vzz comes out as +0.14 (asymmetry 0.54) at Ho. That isn't given as a value, since the 4f electrons are frozen as a round shell, which leaves out their own gradient.", "By Löwdin's projections, Ga1's p orbital along the axis of Vzz holds 0.67 electrons, and the two across it 0.77 each on average; Ga2's p orbital along the axis of Vzz holds 0.58 electrons, and the two across it 0.80 each on average; Ga4's p orbital along the axis of Vzz holds 0.68 electrons, and the two across it 0.80 each on average. These counts move charge from anions to cations, so they compare only between sites with like neighbours, and to about 0.03 electron. In our tests such counts followed large changes of a gradient, but not always those of about 10%.", "At Co1 and Co2, a coarser mesh of k-points may change the gradient by up to a quarter, or by 0.04 × 10²¹ V/m² where it is small.", "Where the asymmetry is near 1, Vzz's sign and axis say little."]}, "run_times": {"this_property": ["Our DFT code, r²SCAN single point with electric field gradients, 2 runs (28 atoms): 29 s (144 k-points) and 55 s (240 k-points) on 16 vCPUs.", "Our DFT code, r²SCAN single point (28 atoms, 240 k-points): 55 s on 16 vCPUs (AMD EPYC).", "Together these used 37 vCPU-minutes."]}}